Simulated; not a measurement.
{"formula": "Cu3PSe4", "space_group": "I-42m", "property": "Seebeck coefficient against doping and temperature", "of": {"carriers": "holes"}, "method": {"name": "Boltzmann equation at a constant relaxation time, on r²SCAN's bands with spin–orbit coupling", "program": "The DFT code and BoltzTraP2 26.3.1", "known_error": "In our tests on 18 doped crystals with gaps under 1 eV in r²SCAN, it missed 76 measured coefficients by 24 μV/K in the median, and nine in ten by under 100."}, "notes": ["BoltzTraP2 interpolated the bands from 250 k-points that symmetry leaves distinct, and misses further points near the edges by about 2 meV.", "The undoped values hang on the gap, and the coefficient above all on the assumption that electrons and holes have the same relaxation time.", "Each mass is that of one parabolic band with as many holes and the same conductivity or Seebeck coefficient. Those are of the holes alone, and count the undoped crystal's own among them.", "The values without an axis are for grains of all orientations side by side.", "While one sign of carrier conducts, the coefficient depends on how the relaxation time changes with energy, and not on its length. The second set of values has scattering in proportion to the density of states, which in doped crystals missed measurements by more, nearly always falling short, and sometimes had the wrong sign.", "Doping only moves the Fermi level in the static crystal's bands, which is crude at 10²¹ per cm³. Phonon drag and polarons are left out, and whether the crystal can be so doped or so heated isn't calculated.", "The remaining notes are on the crystal's structure and ground state.", "r²SCAN puts Cu's and Ag's filled d levels too high, so such a compound's gap is typically 0.6 to 1.1 eV too narrow, and can close."], "caution": "Some of these results are doubtful; see the notes after them.", "values": {"net_doping_per_cm3": [1e+18, 1e+19, 1e+20, 1e+21], "seebeck_coefficient_microvolt_per_K": {"300 K": [469, 342, 179, 66], "600 K": [-11, 199, 276, 126], "900 K": [2, 41, 251, 168]}, "seebeck_coefficient_with_scattering_by_density_of_states_microvolt_per_K": {"300 K": [299, 209, 91, 29], "600 K": [-178, -53, 161, 53], "900 K": [-133, -122, 41, 81]}, "seebeck_coefficient_by_axis_microvolt_per_K": {"a": {"300 K": [459, 340, 179, 68], "600 K": [-45, 172, 278, 130], "900 K": [-33, 6, 240, 172]}, "c": {"300 K": [485, 344, 181, 63], "600 K": [64, 253, 274, 118], "900 K": [88, 124, 273, 160]}}, "conductivity_over_relaxation_time_1e18_per_ohm_m_s": {"300 K": [0.046, 0.42, 4.1, 40], "600 K": [0.67, 0.73, 4.0, 36], "900 K": [2.8, 2.8, 4.4, 32]}, "conductivity_over_relaxation_time_by_axis_1e18_per_ohm_m_s": {"a": {"300 K": [0.044, 0.4, 3.9, 38], "600 K": [0.69, 0.73, 3.8, 35], "900 K": [3.0, 3.0, 4.3, 32]}, "c": {"300 K": [0.049, 0.46, 4.6, 44], "600 K": [0.61, 0.74, 4.4, 39], "900 K": [2.4, 2.5, 4.5, 34]}}, "undoped_seebeck_coefficient_microvolt_per_K": {"300 K": -138, "600 K": -37, "900 K": -2}, "undoped_seebeck_coefficient_with_scattering_by_density_of_states_microvolt_per_K": {"300 K": -269, "600 K": -187, "900 K": -134}, "undoped_seebeck_coefficient_by_axis_microvolt_per_K": {"a": {"300 K": -174, "600 K": -70, "900 K": -37}, "c": {"300 K": -60, "600 K": 37, "900 K": 84}}, "undoped_conductivity_over_relaxation_time_1e18_per_ohm_m_s": {"300 K": 0.02, "600 K": 0.67, "900 K": 2.8}, "undoped_conductivity_over_relaxation_time_by_axis_1e18_per_ohm_m_s": {"a": {"300 K": 0.021, "600 K": 0.7, "900 K": 3.0}, "c": {"300 K": 0.019, "600 K": 0.62, "900 K": 2.4}}, "undoped_carriers_of_each_sign_per_cm3": {"300 K": 1.7e+17, "600 K": 6.4e+18, "900 K": 3.2e+19}, "fermi_level_below_the_valence_band_top_eV": {"300 K": [-0.07, -0.01, 0.07, 0.22], "600 K": [-0.13, -0.1, 0.01, 0.19], "900 K": [-0.15, -0.14, -0.06, 0.15]}, "conductivity_mass_in_electron_masses": {"300 K": [0.67, 0.67, 0.68, 0.71], "600 K": [0.7, 0.71, 0.71, 0.77], "900 K": [0.79, 0.79, 0.79, 0.87]}, "seebeck_mass_in_electron_masses": {"300 K": [1.4, 1.4, 1.7, 2.3], "600 K": [2.0, 2.0, 2.0, 2.4], "900 K": [2.2, 2.2, 2.3, 2.4]}, "highest_power_factor_over_relaxation_time_1e10_W_per_m_K2_s": {"300 K": 19, "600 K": 57, "900 K": 91}, "doping_at_that_power_factor_per_cm3": {"300 K": 5e+20, "600 K": 1e+21, "900 K": 1e+21}, "seebeck_coefficient_at_that_power_factor_microvolt_per_K": {"300 K": 92, "600 K": 126, "900 K": 168}, "with_a_coefficient_of_at_least_100_microvolt_per_K": {"highest_power_factor_over_relaxation_time_1e10_W_per_m_K2_s": {"300 K": 19}, "doping_at_that_power_factor_per_cm3": {"300 K": 4e+20}, "seebeck_coefficient_at_that_power_factor_microvolt_per_K": {"300 K": 101}}, "gap_of_these_bands_eV": 0.23}, "structure": {"cell": {"a": 5.497, "c": 10.826}, "sites": [["Cu", "2a", 0, 0, 0], ["Cu", "4d", 0, 0.5, 0.25], ["P", "2b", 0, 0, 0.5], ["Se", "8i", 0.239, 0.239, 0.3767]], "relaxed_in": "r²SCAN", "starting_structure": "a calculated one from the Open Quantum Materials Database"}, "ground_state": {"method": "r²SCAN", "program": "dft", "energy_above_hull_meV_per_atom": 0, "magnetic_order": "none"}, "notes_on_the_results": {"notes": ["The undoped crystal's own electrons and holes change the coefficient by 10 μV/K or more up to 10¹⁸ per cm³ at 300 K, up to 10¹⁹ at 600 K and up to 10²⁰ at 900 K, and the second set's often at heavier doping and lower temperature too. Those values, of which some even have their sign reversed, hang on the gap, and on giving electrons and holes the same relaxation time. r²SCAN usually makes a gap too narrow. HSE06 gives these bands a gap of 0.89 eV.", "The bands have a gap of 0.23 eV, against a gap of 0.28 eV without spin–orbit coupling.", "Within 0.3 eV of their top, the valence bands have maxima at Γ (one valley), at Γ (one valley, 0.03 eV lower) and at Γ (one valley, 0.17 eV lower).", "The highest power factor is sought among the dopings of 10¹⁷ to 10²¹ per cm³ that give the coefficient the carriers' own sign, and leave the Fermi level within 0.5 eV of the gap. At 600 and 900 K it is still rising at one of those limits. At 300 K its coefficient is under 100 μV/K in size, so the carriers' own conduction of heat would leave a poor thermoelectric."]}, "run_times": {"this_property": ["r²SCAN+SOC single point with band energies, 4 runs (8 atoms, 147 k-points): from 13 s (bands at 12 k-points) to 34 s (bands at 133 k-points) on 16 vCPUs (AMD EPYC), summing to 94 s.", "BoltzTraP2, band interpolation and Boltzmann transport (8 atoms, 14 bands, 250 irreducible k-points): 13 s on 4 vCPUs (Intel Xeon).", "BoltzTraP2, band interpolation and search for valleys (8 atoms, 14 bands, 250 irreducible k-points): 12 s on 4 vCPUs (Intel Xeon).", "Together these used 27 vCPU-minutes."]}}